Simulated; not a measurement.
{"formula": "NbVCo2", "space_group": "P4/mmm", "property": "Bader charges", "method": {"name": "r²SCAN, with Bader's analysis of the density", "program": "our DFT code", "known_error": "In our tests on over 100 crystals, our DFT code's and VASP's mean charges of an element differed by 0.01 e in the median, and by about 0.3 e at most, in perchlorates, where our DFT code's match a calculation with all the electrons."}, "notes": ["A Bader charge is not an oxidation state: in a salt it's usually smaller, and in an alloy it also counts how the atoms share the space.", "Our own script averages the atoms' charges, and gives any maximum of the density on a bond between two like atoms of a non-metal or metalloid to those atoms.", "Electrons between the atoms, as in an electride, count as an atom's unless the density has a maximum there.", "The remaining notes are on the crystal's structure and ground state.", "r²SCAN puts the magnetic metals Cr, Fe and Co too low in energy beside many of their compounds, so one that has been made can seem unstable, most of all where that element is among its competing phases.", "r²SCAN can give a metal moments that are too large, or that the real one lacks, and can choose the wrong order."], "caution": "The crystal's structure or ground state is in some doubt; see the notes after the results.", "structure": {"cell": {"a": 2.978, "c": 6.021}, "sites": [["Nb", "1a", 0, 0, 0], ["V", "1b", 0, 0, 0.5], ["Co", "2h", 0.5, 0.5, 0.2682]], "relaxed_in": "r²SCAN", "starting_structure": "a calculated one from the Alexandria database"}, "values": {"mean_charges_e": {"Nb": 0.83, "V": 0.9, "Co": -0.87}, "mean_basin_volumes_Å3": {"Nb": 14.3, "V": 10.5, "Co": 14.3}}, "ground_state": {"method": "r²SCAN", "program": "our DFT code", "energy_above_hull_meV_per_atom": 26, "magnetic_order": "ferromagnetic", "kind_of_order_is_decided_in_this_method": false}, "notes_on_the_results": {"notes": ["The remaining notes are on the crystal's structure and ground state.", "The magnetic order is undecided, since the lowest states are too close to rank with confidence."]}, "run_times": {"this_property": ["Our DFT code, r²SCAN single point with Bader charges (4 atoms, 3,872 k-points, spin-polarised): 85 s on 4 vCPUs (AMD EPYC)."]}}